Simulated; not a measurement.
{"formula": "CeAgSb2", "space_group": "P4/nmm", "property": "orbital make-up of the electronic states", "method": {"name": "r²SCAN+rVV10, with Löwdin's projections of the states", "program": "our DFT code", "known_error": "In our tests on 61 crystals, our DFT code and VASP agreed within 0.05 eV on a centre and 1 point on a share nine times in ten, but another choice of orbitals often changes a share by 10 to 60% of itself, and typically moves a centre by 0.1 eV, or by 0.3 for an early metal's d and 0.7 for a metal's p."}, "notes": ["Our DFT code projects the states on free atoms' orbitals, made orthogonal by Löwdin's method, and our own script averages over energy, so counts and shares are approximate.", "A shell's centre is the mean energy of the middle 80% of its filled states, over all its element's atoms, and its marks are the means around their 10% and 90% points. Its count includes its share of the bonds, so a formally empty shell has one too.", "Energies are from the Fermi level, and states are counted down to −12 eV, or −17 for Ce 5d, Sb 5s and Sb 5p. A shell may have gaps between its marks, so its centre is a mean and needn't be a level. Weight in a distant band can pull a mark far out, and the centre too.", "Densities of states are of both spins, and are converged to about 5%, except beside narrow peaks and in dips. Those at the Fermi level are averaged over about 0.1 eV, so beside a steep edge they take in its tail.", "The rest of the states lies in shells that aren't named, such as most elements' outer s, or in no orbital, as between the atoms. Most metals' empty p shells aren't projected on, so their neighbours' counts and shares take in part of that weight.", "The d shell of Ce is wide enough to take in part of the neighbours' states, so its weight in the filled states and at the Fermi level can be too high.", "These states are calculated without spin–orbit coupling, which would split Ce 4f and Sb 5p.", "The remaining notes are on the crystal's structure and ground state.", "r²SCAN leaves the 4f electron of trivalent Ce at the Fermi level, which can make an insulator a metal. A partly filled 4f shell has several states in r²SCAN, and a calculation can end in one that is up to 0.1 eV per atom above the lowest.", "r²SCAN+rVV10 can give a metal moments that are too large, or that the real one lacks, and can choose the wrong order."], "caution": "The crystal's structure or ground state is in some doubt; see the notes after the results.", "structure": {"origin_choice": 2, "cell": {"a": 4.359, "c": 10.762}, "sites": [["Ce", "2c", 0.25, 0.25, 0.2634], ["Ag", "2a", 0.75, 0.25, 0], ["Sb", "2b", 0.75, 0.25, 0.5], ["Sb", "2c", 0.25, 0.25, 0.8263]], "relaxed_in": "r²SCAN+rVV10", "starting_structure": "a measured one from the Crystallography Open Database"}, "values": {"filled_shells": {"Ce 5d": {"electrons_per_atom": 2.3, "centre_eV": -2.6, "lower_mark_eV": null, "upper_mark_eV": -0.8}, "Ce 4f": {"electrons_per_atom": 1.2, "centre_eV": -0.26, "lower_mark_eV": -1.4, "upper_mark_eV": 0.0}, "Ag 4d": {"electrons_per_atom": 9.8, "centre_eV": -4.86, "lower_mark_eV": -5.6, "upper_mark_eV": -3.6}, "Sb 5s": {"electrons_per_atom": 1.6, "centre_eV": -9.23, "lower_mark_eV": -10.7, "upper_mark_eV": -5.0}, "Sb 5p": {"electrons_per_atom": 3.5, "centre_eV": -2.58, "lower_mark_eV": -5.6, "upper_mark_eV": -0.8}}, "states_at_the_fermi_level_per_eV_per_atom": 0.59, "mean_states_per_eV_per_atom_in_ranges_from_the_fermi_level": {"−1.5 to 0 eV": 0.7, "−0.3 to 0 eV": 0.85, "0 to 0.3 eV": 0.28, "0 to 1.5 eV": 0.99}, "shares_at_the_fermi_level_percent": {"Ce 4f": 74, "Sb 5p": 16, "Ce 5d": 5, "Sb 5s": 1, "Ag 4d": 1, "the rest": 2}, "states_at_the_fermi_level_per_eV_per_atom_of_its_element": {"Ce 5d": 0.12, "Ce 4f": 1.75, "Ag 4d": 0.028, "Sb 5s": 0.017, "Sb 5p": 0.19}}, "ground_state": {"method": "r²SCAN+rVV10", "program": "our DFT code", "energy_above_hull_meV_per_atom": 0, "magnetic_order": "antiferromagnetic", "kind_of_order_is_decided_in_this_method": false}, "notes_on_the_results": {"notes": ["Part of Ce 5d lies far down, among the s bands, which pull its lower mark down to −8.1 eV, so that isn't given as a value.", "Within 1.5 eV of the Fermi level the density of states, per eV and atom and averaged over about 0.1 eV, is highest (3.93) at the upper end of that range. Within 1.5 eV of the Fermi level it is lowest (0.16) at +0.40 eV.", "The remaining notes are on the crystal's structure and ground state.", "The magnetic order is undecided, since the states that were compared may fill their orbitals differently."]}, "run_times": {"this_property": ["Our DFT code, r²SCAN+rVV10 single point with density of states (16 atoms, 144 k-points, 726-point k-mesh for the density of states, spin-polarised): 3.2 min on 16 vCPUs (AMD EPYC)."]}}